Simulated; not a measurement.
{"formula": "Ni3RhS6", "space_group": "R3", "property": "magnetic ordering temperature, exchange couplings and magnons", "method": {"name": "r²SCAN linear response, with a classical Monte Carlo", "program": "The DFT code and UppASD 6.0.2"}, "notes": ["The spins are turned slightly, with all the electrons free to relax, and the energy is mapped on E = −Σ J e·e over pairs of unit vectors, so a positive J favours parallel spins.", "The Curie–Weiss temperature is much rougher than an ordering temperature, and can have the wrong sign where couplings compete.", "A coupling's neighbours are the number of such pairs that an atom of its first site has, on average.", "An element's sites are numbered as they come in the structure.", "The remaining notes are on the crystal's structure and ground state.", "Without a U, r²SCAN can turn an insulating sulfide or selenide with moments into a metal, as r²SCAN did GaV₄S₈ in our tests, though most such metals had no gap in HSE06 either.", "r²SCAN can give a metal moments that are too large, or that the real one lacks, and can choose the wrong order."], "caution": "Some of these results are doubtful; see the notes after them.", "values": {"curie_temperature_K": 224, "mean_field_temperature_K": 356, "curie_weiss_temperature_K": 310, "model_keeps_the_order": true, "magnon_bandwidth_meV": 517, "mean_spins_with_what_they_induce_μB": {"Ni1": 1.05, "Ni2": 1.14, "Ni3": 0.81}, "chief_couplings": [{"pair": "Ni1–Ni2", "distance_Å": 3.08, "neighbours": 1, "J_meV": 11.3}, {"pair": "Ni1–Ni2", "distance_Å": 3.98, "neighbours": 3, "J_meV": 2.8}, {"pair": "Ni1–Ni2", "distance_Å": 6.62, "neighbours": 3, "J_meV": -3.9}, {"pair": "Ni1–Ni2", "distance_Å": 6.62, "neighbours": 3, "J_meV": -0.3}, {"pair": "Ni2–Ni3", "distance_Å": 3.42, "neighbours": 3, "J_meV": 11.7}, {"pair": "Ni1–Ni3", "distance_Å": 4.26, "neighbours": 3, "J_meV": 20.1}, {"pair": "Ni1–Ni3", "distance_Å": 4.26, "neighbours": 3, "J_meV": 14.1}, {"pair": "Ni2–Ni2", "distance_Å": 5.86, "neighbours": 6, "J_meV": 2.5}, {"pair": "Ni1–Ni1", "distance_Å": 8.52, "neighbours": 6, "J_meV": -2.7}]}, "structure": {"cell": {"a": 5.859, "c": 15.548}, "sites": [["Ni", "3a", 0, 0, 0], ["Ni", "3a", 0, 0, 0.198], ["Ni", "3a", 0, 0, 0.5], ["Rh", "3a", 0, 0, 0.6977], ["S", "9b", 0.0043, 0.6962, 0.5972], ["S", "9b", 0.0062, 0.3049, 0.0992]], "relaxed_in": "r²SCAN", "starting_structure": "a calculated one from the Alexandria database"}, "ground_state": {"method": "r²SCAN", "program": "dft", "energy_above_hull_meV_per_atom": 76, "magnetic_order": "ferromagnetic", "kind_of_order_is_decided_in_this_method": false}, "notes_on_the_results": {"notes": ["In this calculation it is a metal.", "All of one atom's couplings add up to: Ni1 +81.3, Ni2 +68.5, Ni3 +117 meV. The model fades them out between 12 and 24 Å, and each sum is of the faded ones, though the chief couplings are given whole.", "In the model this order is stable against every small turn, so no spiral, canting or other order lies lower.", "Moments this small change their size as they turn, which the model leaves out, so the temperatures may be wrong by a factor of two or more. Couplings that oppose this order cancel 33% of those that favour it. The Monte Carlo's figure is sensitive to errors in that share.", "The magnons are from linear spin-wave theory without anisotropy, and the stiffness D of ħω = Dq² is 215 meV Å², the geometric mean of three principal values that run from 140 to 270. That is an exchange stiffness A of 1.7 pJ/m. But the long waves depend too much on distant couplings for that to be given as a value. The higher magnons would be broadened by the electrons' spin flips. The model holds these small moments at a fixed size, so its magnons may be far off.", "The response is on a k-mesh of 729 points, with a smearing of 0.1 eV.", "A metal's distant couplings converge slowly. In our test on 142 metals of up to 16 atoms, by the force theorem, a k-mesh 1.5 times as fine, with the couplings faded out by 36 Å, changed the mean-field temperature by a median 1%. It changed those stiffnesses and magnon speeds that we would give as values by a median 3%, and one in ten by over 14%, and it reversed the order's stability against small turns in 9 of the metals.", "The remaining notes are on the crystal's structure and ground state.", "The magnetic order is undecided, since the lowest states are too close to rank with confidence.", "The Ni ions lie on a symmetry axis and, by a rough count from the net moment, may have their d level partly filled. Uniform strains that split it led to no clearly lower state, but no run started from a Jahn–Teller distortion that alternates from ion to ion. So r²SCAN could have missed a gap that needs such a distortion, or an order of the orbitals or charges."]}, "run_times": {"this_property": ["r²SCAN single point (10 atoms, 100 k-points, spin-polarised, light settings): 25 s on 4 vCPUs (Intel Xeon).", "r²SCAN single point with exchange couplings (10 atoms, 9×9×9 k-mesh, spin-polarised): 16 min on 8 vCPUs (Intel Xeon).", "UppASD, classical Heisenberg Monte Carlo temperature scan with the model's ground state and spin waves (3 spins and 1,666 couplings per cell, supercells of some thousands of spins): 8.1 min on 2 vCPUs (AMD EPYC).", "Together these used 2.5 vCPU-hours."]}}